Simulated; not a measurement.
{"material": "TiN on CdZnTe₂(001)", "family": "semiconductors under one contact", "design": {"semiconductor": "CdZnTe2", "face": "(001)", "contact": "TiN"}, "name": "TiN on CdZnTe₂(001)", "semiconductor": "CdZnTe2", "semiconductor_face": "(001)", "contact": "TiN", "contact_structure": "rock salt", "contact_space_group": "Fm-3m", "spin": "none, so any magnetic order is left out", "terminating_element": null, "segregated_element": null, "method": "Periodic cells of alternating semiconductor and contact, each with two interfaces and its own orientation of the contact, which takes the strain. The learned potential PET-MAD chose each cell's endings and arrangement. Our DFT code then relaxed all but the semiconductor's middle in r²SCAN (PAW, 480 eV). A barrier joins r²SCAN's Fermi level to the bulk's HSE06 band edges through the electrostatic potential in that middle, with spin–orbit coupling in the valence edge. It and the interface energy are means of the cell's two interfaces. The interface energy is against the bulk semiconductor and the strained contact, whose strain energy is the learned potential's, at the chemical potentials given, which are in the middle of any range that is left free, and against the pure element for any added atoms. That with no reservoir has each cell at the potentials that favour it least, of those that the two crystals allow with the difference between the two mixed elements held as given. A relaxation has settled once its forces are under 0.12 eV/Å and the next step promises under 0.03 eV, or once they are under 0.35 eV/Å and two steps have gained under 0.03 eV.", "check_against_measurements": {"summary": "The calculated electron barriers were compared with 84 published values, for cleanly laid metals and a few silicides on 16 semiconductors, and their difference between two semiconductors under one contact was 0.42 eV off (root mean square), or 0.38 eV without two partly finished cases. Diamond, SiC, GaN and ZnO were then set aside, as their barriers had been 0.6 to 1.2 eV off in separate checks of changing the contact, and on the other eleven it was 0.30 eV off, against 0.58 eV for predicting none, with barriers that were 0.16 eV too low on average, and nearly 0.4 eV on ZnS, ZnTe and CdTe. The difference between two contacts on one III–V crystal was worse than predicting none, and so was that between two nitrides or other such compounds on Si or Ge. On Ge, counting a later comparison, six of the seven contacts that were calculated under 0.35 eV measure 0.49 to 0.60. The ordered alloys, InAs, GaSb, AlSb, AlP, BP, BAs, BeTe, CdSe, the polar faces of CdS, compound contacts on any of these but Si and Ge, hole barriers, interface energies and the effect of changing the face are unchecked.", "properties": {"electron barrier": {"bar": "missed, with an error in a change of 0.42 eV, against a bar of 0.40 and 1.50 for predicting no change, once two partly finished cases are counted", "least_change_taken_as_resolved": "0.45 eV"}}, "failed": {"a barrier's change between two contacts on one III–V crystal": "an error in a change of 0.22 eV, against a bar of 0.40 and 0.17 for predicting no change", "a barrier's change between two nitrides or other such compounds on Si or Ge": "an error in a change of 0.36 eV, against a bar of 0.40 and 0.26 for predicting no change"}}, "notes": ["with one cell, the barrier is that of the arrangement found, and another search could give a different one", "every interface is clean and at 0 K; the search lets the outer 3 to 4 Å of each crystal mix, which for a reactive metal can take up most or all of the contact, as that may be only 11 Å thick", "the search is short and can miss the lowest arrangement, and the barriers have no image lowering or band bending", "the k-mesh is shifted to leave out the zone's centre, so states at a band's very edge aren't sampled; a negative barrier means that the Fermi level lies in the band, and its size is rough", "VASP supplied the band edges' small steps from the k-mesh to the true extrema, and the spin–orbit shift", "the two mixed elements' chemical potentials differ as the energies of formation of CdTe and ZnTe do, or as nearly as the contact allows", "CdZnTe₂ is an ordered crystal, which stands for the alloy with equal parts", "a parent compound's calculated gap is 0.2 to 0.4 eV too narrow, so this crystal's is probably narrower than the real alloy's"], "caution": "Some of these results are doubtful; see the notes after them.", "electron_barrier_eV": 0.58, "hole_barrier_eV": 0.89, "hse06_band_gap_eV": 1.48, "interface_energy_J_per_m2": 1.3, "interface_energy_with_no_reservoir_J_per_m2": 1.72, "values_are": "means over the cells", "cells_without_a_result": 0, "barrier_standard_error_eV": 0.2, "barrier_standard_error_is": "from the difference between a cell's two interfaces", "chemical_potentials_against_the_elements_eV": {"Cd": -0.56, "Zn": -0.56, "Te": -0.56, "Ti": -1.95, "N": -1.95}, "cells": [{"contact_face": "(100)", "contact_strains_percent": [-0.5, -0.5], "area_angstrom2": 79.8, "formula": "Cd17N62Te37Ti63Zn16", "electron_barrier_eV": 0.58, "hole_barrier_eV": 0.89, "interface_energy_J_per_m2": 1.3, "rough_electron_barriers_at_the_semiconductors_upper_and_lower_faces_from_the_field_in_its_middle_eV": [0.78, 0.39], "k_mesh": [4, 4, 1], "largest_force_eV_per_angstrom": 0.043, "relaxation_settled": true, "thickest_mixed_layer_angstrom": 0.0, "contact_atoms": 125, "contact_atoms_over_3.6_angstrom_from_the_semiconductors": 98, "structure_from_the_learned_potential": {"lattice_angstrom": [[8.936, 0.0, 0.0], [0.0, 8.936, 0.0], [0.213, 0.81, 44.169]], "species": ["N", "N", "N", "N", "N", "Ti", "Ti", "Ti", "Ti", "N", "N", "Ti", "N", "N", "Ti", "Ti", "Ti", "Ti", "Ti", "Ti", "Ti", "Ti", "Ti", "Ti", "Ti", "Ti", "N", "N", "Ti", "N", "N", "N", "N", "N", "N", "N", "Te", "Te", "Te", "Te", "Te", "Cd", "Cd", "Cd", "Cd", "Cd", "Te", "Te", "Te", "Te", "Zn", "Zn", "Zn", "Zn", "Te", "Te", "Te", "Te", "Cd", "Cd", "Cd", "Cd", "Te", "Te", "Te", "Te", "Zn", "Zn", "Zn", "Zn", "Te", "Te", "Te", "Te", "Cd", "Cd", "Cd", "Cd", "Te", "Te", "Te", "Te", "Zn", "Zn", "Zn", "Zn", "Te", "Te", "Te", "Te", "Cd", "Cd", "Cd", "Cd", "Te", "Te", "Te", "Te", "Zn", "Zn", "Zn", "Zn", "Te", "Te", "Te", "Te", "N", "N", "Ti", "Ti", "N", "N", "N", "N", "N", "Ti", "Ti", "Ti", "N", "Ti", "Ti", "Ti", "Ti", "Ti", "Ti", "Ti", "Ti", "N", "Ti", "N", "Ti", "N", "Ti", "Ti", "N", "N", "N", "N", "N", "N", "Ti", "N", "N", "N", "N", "N", "N", "N", "N", "N", "Ti", "Ti", "Ti", "Ti", "Ti", "Ti", "Ti", "Ti", "Ti", "N", "N", "N", "N", "N", "N", "N", "N", "N", "Ti", "Ti", "Ti", "Ti", "Ti", "Ti", "Ti", "Ti", "Ti", "N", "N", "N", "N", "N", "N", "N", "N", "N", "Ti", "Ti", "Ti", "Ti", "Ti", "Ti", "Ti", "Ti", "Ti"], "cartesian_positions_angstrom": [[4.462, 6.648, -17.993], [4.462, 0.698, -17.975], [1.479, 6.648, -17.979], [7.444, 6.648, -17.98], [4.461, 3.665, -17.957], [2.956, 8.15, -18.009], [5.964, 8.15, -18.009], [2.967, 5.138, -18.002], [5.951, 5.138, -18.003], [7.445, 3.666, -17.943], [1.478, 3.666, -17.942], [8.927, 5.144, -17.994], [7.44, 0.698, -17.935], [1.482, 0.698, -17.935], [8.927, 8.162, -17.984], [2.959, 2.193, -17.971], [5.96, 2.194, -17.972], [8.927, 2.178, -17.944], [4.462, 6.647, -16.008], [4.46, 0.681, -15.998], [1.483, 6.648, -15.981], [7.439, 6.648, -15.982], [7.442, 3.681, -15.878], [1.478, 3.681, -15.876], [1.491, 0.683, -15.862], [7.431, 0.683, -15.863], [2.97, 5.183, -15.88], [5.953, 5.183, -15.88], [4.46, 3.67, -15.848], [2.99, 8.121, -15.869], [5.933, 8.121, -15.868], [8.929, 5.179, -15.86], [8.93, 8.124, -15.827], [5.949, 2.175, -15.821], [2.974, 2.175, -15.821], [8.93, 2.18, -15.765], [4.46, 4.036, -13.04], [1.486, 4.399, -12.79], [7.424, 4.4, -12.787], [7.018, 0.154, -12.782], [1.903, 0.149, -12.784], [4.461, 1.204, -12.71], [2.16, 6.734, -11.182], [6.778, 6.741, -11.175], [2.021, 2.304, -10.908], [6.922, 2.305, -10.902], [4.466, 6.682, -9.492], [4.468, 2.213, -9.368], [8.937, 6.721, -9.318], [8.94, 2.247, -9.039], [0.001, -0.075, -7.766], [0.001, 4.566, -7.772], [4.468, -0.043, -7.894], [4.469, 4.485, -7.89], [6.702, 8.936, -6.376], [6.702, 4.468, -6.376], [2.234, 0.0, -6.376], [2.234, 4.468, -6.376], [6.702, 6.702, -4.653], [6.702, 2.234, -4.653], [2.234, 6.702, -4.653], [2.234, 2.234, -4.653], [8.936, 6.702, -2.929], [0.0, 2.234, -2.929], [4.468, 6.702, -2.929], [4.468, 2.234, -2.929], [0.0, 0.0, -1.464], [0.0, 4.468, -1.464], [4.468, 0.0, -1.464], [4.468, 4.468, -1.464], [6.702, 8.936, 0.0], [6.702, 4.468, 0.0], [2.234, 0.0, 0.0], [2.234, 4.468, 0.0], [6.702, 6.702, 1.724], [6.702, 2.234, 1.724], [2.234, 6.702, 1.724], [2.234, 2.234, 1.724], [8.936, 6.702, 3.447], [0.0, 2.234, 3.447], [4.468, 6.702, 3.447], [4.468, 2.234, 3.447], [0.0, 0.0, 4.912], [0.0, 4.468, 4.912], [4.468, 0.0, 4.912], [4.468, 4.468, 4.912], [6.702, 8.936, 6.376], [6.702, 4.468, 6.376], [2.234, 0.0, 6.376], [2.234, 4.468, 6.376], [6.626, 6.721, 8.095], [6.611, 2.217, 8.092], [2.353, 6.704, 8.097], [2.347, 2.234, 8.107], [8.948, 6.628, 9.671], [8.931, 2.222, 9.684], [4.497, 6.722, 9.951], [4.498, 2.225, 9.97], [0.399, 8.883, 10.858], [0.09, 4.4, 11.224], [4.153, 8.932, 11.392], [4.553, 4.471, 11.534], [6.928, 4.655, 12.721], [2.195, 4.528, 12.72], [1.962, 0.006, 12.866], [6.096, 0.022, 13.684], [0.197, 2.979, 15.502], [0.202, 5.978, 15.512], [1.703, 4.478, 15.492], [7.604, 4.478, 15.514], [0.172, 0.012, 15.558], [3.201, 2.969, 15.572], [3.204, 5.991, 15.574], [6.139, 2.977, 15.582], [6.135, 5.984, 15.596], [1.694, 7.486, 15.588], [7.713, 7.375, 15.594], [1.694, 1.473, 15.593], [3.216, 0.014, 15.632], [7.715, 1.578, 15.607], [4.606, 1.571, 15.65], [4.606, 7.388, 15.653], [4.683, 4.48, 15.684], [0.176, 0.01, 17.677], [0.205, 5.955, 17.677], [0.206, 3.006, 17.678], [6.174, 2.97, 17.694], [1.69, 4.479, 17.636], [6.174, 5.988, 17.698], [7.656, 7.453, 17.651], [3.195, 0.013, 17.709], [7.645, 4.479, 17.646], [3.156, 2.99, 17.71], [3.155, 5.966, 17.708], [7.657, 1.505, 17.655], [1.685, 7.466, 17.656], [1.684, 1.492, 17.658], [4.669, 1.509, 17.683], [4.669, 7.45, 17.683], [4.673, 4.478, 17.681], [6.165, 0.012, 17.783], [6.162, 5.967, 19.825], [6.162, 2.99, 19.825], [6.162, 0.011, 19.831], [3.179, 5.967, 19.828], [3.179, 2.99, 19.83], [3.18, 0.012, 19.831], [0.204, 5.966, 19.813], [0.204, 2.991, 19.817], [0.203, 0.012, 19.818], [1.688, 4.48, 19.777], [1.689, 1.504, 19.784], [1.689, 7.456, 19.782], [7.652, 4.48, 19.783], [7.651, 1.505, 19.78], [7.651, 7.456, 19.778], [4.667, 4.48, 19.789], [4.668, 1.504, 19.793], [4.668, 7.457, 19.791], [4.672, 4.478, 21.938], [4.672, 1.503, 21.942], [4.672, 7.457, 21.936], [1.692, 4.478, 21.937], [1.692, 1.502, 21.941], [1.692, 7.458, 21.933], [7.653, 4.478, 21.939], [7.653, 1.503, 21.94], [7.653, 7.457, 21.932], [0.203, 2.991, 21.939], [0.204, 0.014, 21.94], [0.203, 5.969, 21.934], [6.162, 2.993, 21.941], [6.162, 0.014, 21.933], [6.162, 5.967, 21.938], [3.181, 2.991, 21.941], [3.179, 0.014, 21.94], [3.181, 5.969, 21.938], [3.182, 2.992, 24.053], [3.183, 0.014, 24.041], [3.183, 5.968, 24.041], [0.206, 2.991, 24.061], [0.205, 0.015, 24.048], [0.206, 5.968, 24.042], [6.164, 2.991, 24.053], [6.164, 0.014, 24.038], [6.163, 5.968, 24.041], [7.653, 1.504, 24.105], [7.651, 7.461, 24.09], [7.65, 4.48, 24.101], [4.672, 1.505, 24.097], [4.672, 7.459, 24.083], [4.672, 4.481, 24.092], [1.691, 1.504, 24.104], [1.692, 7.461, 24.089], [1.692, 4.48, 24.103]]}, "structure_relaxed_in_r2scan": {"lattice_angstrom": [[8.936, 0.0, 0.0], [0.0, 8.936, 0.0], [0.21, 0.818, 44.118]], "species": ["N", "N", "N", "N", "N", "Ti", "Ti", "Ti", "Ti", "N", "N", "Ti", "N", "N", "Ti", "Ti", "Ti", "Ti", "Ti", "Ti", "Ti", "Ti", "Ti", "Ti", "Ti", "Ti", "N", "N", "Ti", "N", "N", "N", "N", "N", "N", "N", "Te", "Te", "Te", "Te", "Te", "Cd", "Cd", "Cd", "Cd", "Cd", "Te", "Te", "Te", "Te", "Zn", "Zn", "Zn", "Zn", "Te", "Te", "Te", "Te", "Cd", "Cd", "Cd", "Cd", "Te", "Te", "Te", "Te", "Zn", "Zn", "Zn", "Zn", "Te", "Te", "Te", "Te", "Cd", "Cd", "Cd", "Cd", "Te", "Te", "Te", "Te", "Zn", "Zn", "Zn", "Zn", "Te", "Te", "Te", "Te", "Cd", "Cd", "Cd", "Cd", "Te", "Te", "Te", "Te", "Zn", "Zn", "Zn", "Zn", "Te", "Te", "Te", "Te", "N", "N", "Ti", "Ti", "N", "N", "N", "N", "N", "Ti", "Ti", "Ti", "N", "Ti", "Ti", "Ti", "Ti", "Ti", "Ti", "Ti", "Ti", "N", "Ti", "N", "Ti", "N", "Ti", "Ti", "N", "N", "N", "N", "N", "N", "Ti", "N", "N", "N", "N", "N", "N", "N", "N", "N", "Ti", "Ti", "Ti", "Ti", "Ti", "Ti", "Ti", "Ti", "Ti", "N", "N", "N", "N", "N", "N", "N", "N", "N", "Ti", "Ti", "Ti", "Ti", "Ti", "Ti", "Ti", "Ti", "Ti", "N", "N", "N", "N", "N", "N", "N", "N", "N", "Ti", "Ti", "Ti", "Ti", "Ti", "Ti", "Ti", "Ti", "Ti"], "cartesian_positions_angstrom": [[4.462, 6.647, -17.954], [4.462, 0.686, -17.944], [1.48, 6.638, -17.943], [7.443, 6.638, -17.945], [4.461, 3.656, -17.936], [2.947, 8.146, -18.0], [5.972, 8.145, -17.982], [2.981, 5.118, -18.001], [5.946, 5.113, -18.001], [7.448, 3.66, -17.921], [1.474, 3.66, -17.92], [8.926, 5.129, -17.982], [7.438, 0.694, -17.917], [1.484, 0.693, -17.916], [8.93, 8.162, -17.994], [2.965, 2.194, -17.965], [5.959, 2.199, -17.966], [8.927, 2.165, -17.939], [4.462, 6.638, -15.978], [4.461, 0.668, -15.961], [1.486, 6.645, -15.958], [7.436, 6.644, -15.961], [7.438, 3.68, -15.847], [1.484, 3.68, -15.856], [1.488, 0.673, -15.848], [7.432, 0.674, -15.852], [2.966, 5.172, -15.894], [5.954, 5.172, -15.891], [4.464, 3.67, -15.824], [2.986, 8.112, -15.871], [5.934, 8.112, -15.865], [8.93, 5.168, -15.873], [8.931, 8.117, -15.832], [5.946, 2.172, -15.822], [2.974, 2.171, -15.826], [8.93, 2.18, -15.786], [4.461, 4.144, -13.008], [1.489, 4.393, -12.807], [7.435, 4.393, -12.808], [7.0, 0.164, -12.787], [1.935, 0.163, -12.788], [4.468, 1.307, -12.724], [2.169, 6.706, -11.222], [6.762, 6.71, -11.222], [2.003, 2.331, -10.923], [6.931, 2.331, -10.922], [4.466, 6.684, -9.496], [4.467, 2.222, -9.382], [8.934, 6.724, -9.348], [8.935, 2.242, -9.036], [-0.0, -0.092, -7.78], [-0.0, 4.579, -7.792], [4.468, -0.037, -7.909], [4.468, 4.494, -7.901], [6.702, 8.936, -6.376], [6.702, 4.468, -6.376], [2.234, 0.0, -6.376], [2.234, 4.468, -6.376], [6.702, 6.702, -4.653], [6.702, 2.234, -4.653], [2.234, 6.702, -4.653], [2.234, 2.234, -4.653], [8.936, 6.702, -2.929], [0.0, 2.234, -2.929], [4.468, 6.702, -2.929], [4.468, 2.234, -2.929], [0.0, 0.0, -1.464], [0.0, 4.468, -1.464], [4.468, 0.0, -1.464], [4.468, 4.468, -1.464], [6.702, 8.936, 0.0], [6.702, 4.468, 0.0], [2.234, 0.0, 0.0], [2.234, 4.468, 0.0], [6.702, 6.702, 1.724], [6.702, 2.234, 1.724], [2.234, 6.702, 1.724], [2.234, 2.234, 1.724], [8.936, 6.702, 3.447], [0.0, 2.234, 3.447], [4.468, 6.702, 3.447], [4.468, 2.234, 3.447], [0.0, 0.0, 4.912], [0.0, 4.468, 4.912], [4.468, 0.0, 4.912], [4.468, 4.468, 4.912], [6.702, 8.936, 6.376], [6.702, 4.468, 6.376], [2.234, 0.0, 6.376], [2.234, 4.468, 6.376], [6.61, 6.719, 8.103], [6.6, 2.219, 8.101], [2.324, 6.703, 8.12], [2.32, 2.234, 8.124], [8.921, 6.643, 9.7], [8.912, 2.236, 9.706], [4.482, 6.712, 9.963], [4.48, 2.227, 9.971], [0.383, 8.902, 10.896], [0.071, 4.425, 11.25], [4.157, 8.933, 11.435], [4.519, 4.467, 11.548], [6.893, 4.553, 12.74], [2.174, 4.506, 12.735], [1.961, 0.004, 12.889], [6.102, 0.018, 13.659], [0.195, 2.983, 15.539], [0.196, 5.983, 15.544], [1.699, 4.484, 15.509], [7.588, 4.483, 15.516], [0.156, 0.017, 15.58], [3.208, 2.973, 15.595], [3.209, 5.993, 15.592], [6.143, 2.965, 15.617], [6.14, 6.002, 15.619], [1.7, 7.508, 15.58], [7.72, 7.378, 15.602], [1.698, 1.458, 15.581], [3.23, 0.017, 15.651], [7.721, 1.588, 15.601], [4.609, 1.574, 15.635], [4.608, 7.393, 15.635], [4.704, 4.484, 15.674], [0.185, 0.015, 17.678], [0.207, 5.953, 17.696], [0.207, 3.015, 17.695], [6.183, 2.974, 17.711], [1.694, 4.483, 17.644], [6.183, 5.992, 17.709], [7.659, 7.461, 17.644], [3.2, 0.016, 17.718], [7.645, 4.483, 17.648], [3.159, 2.99, 17.712], [3.159, 5.976, 17.71], [7.659, 1.506, 17.645], [1.687, 7.468, 17.649], [1.687, 1.499, 17.649], [4.67, 1.512, 17.667], [4.671, 7.454, 17.668], [4.675, 4.484, 17.668], [6.162, 0.016, 17.805], [6.161, 5.963, 19.813], [6.162, 3.003, 19.814], [6.167, 0.015, 19.813], [3.185, 5.974, 19.812], [3.184, 2.992, 19.814], [3.169, 0.015, 19.815], [0.2, 5.975, 19.804], [0.201, 2.99, 19.806], [0.214, 0.015, 19.806], [1.69, 4.483, 19.796], [1.693, 1.517, 19.809], [1.694, 7.448, 19.806], [7.663, 4.482, 19.822], [7.651, 1.506, 19.799], [7.651, 7.46, 19.794], [4.659, 4.483, 19.806], [4.673, 1.501, 19.811], [4.673, 7.465, 19.814], [4.67, 4.481, 21.918], [4.672, 1.506, 21.934], [4.672, 7.46, 21.926], [1.692, 4.48, 21.924], [1.692, 1.509, 21.926], [1.694, 7.458, 21.922], [7.654, 4.48, 21.928], [7.652, 1.507, 21.928], [7.651, 7.46, 21.923], [0.207, 2.995, 21.924], [0.208, 0.013, 21.928], [0.206, 5.97, 21.921], [6.162, 2.996, 21.925], [6.164, 0.018, 21.899], [6.164, 5.966, 21.926], [3.181, 2.995, 21.927], [3.177, 0.017, 21.92], [3.177, 5.967, 21.928], [3.182, 2.991, 24.039], [3.188, 0.015, 24.029], [3.18, 5.971, 24.027], [0.203, 2.994, 24.046], [0.2, 0.015, 24.033], [0.204, 5.971, 24.032], [6.162, 2.987, 24.038], [6.16, 0.015, 24.022], [6.163, 5.975, 24.027], [7.654, 1.503, 24.054], [7.651, 7.465, 24.047], [7.645, 4.481, 24.034], [4.67, 1.501, 24.053], [4.669, 7.458, 24.033], [4.676, 4.483, 24.033], [1.69, 1.497, 24.042], [1.693, 7.471, 24.034], [1.695, 4.481, 24.048]]}}], "notes_on_the_results": {"notes": ["in cell 1 the two interfaces together are rich in the semiconductor's anions, as the search could choose among a face's endings and add atoms; a real contact with fewer to draw on could have another barrier", "the search could add or remove atoms at the chemical potentials given, as if from a reservoir, and the interface energy includes what that gained; had the two crystals been their only source, with pure elements left over or the alloy's proportions shifted, the same cells would give 1.72 J/m², or less if those elements reacted in turn", "along (001) this ordered alloy is a stack of pure planes, and the search tried only three of each face's four endings, so which parent compound's layer meets the contact, and a surplus of up to a plane, may come from that limit or from only a slight preference"]}, "run_times": ["structure search with the learned potential PET-MAD, 5 runs (88 to 195 atoms): 473 to 1,023 s each on 16 vCPUs (AMD EPYC).", "r²SCAN relaxation in our DFT code (195 atoms): 414 s on 16 vCPUs (AMD EPYC).", "r²SCAN single point in our DFT code (195 atoms): 956 s on 60 vCPUs (Intel Xeon)."]}